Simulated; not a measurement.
{"formula": "CrSO4·3H2O", "space_group": "Cc", "property": "lattice thermal conductivity", "of": {"temperature_K": 300}, "method": {"name": "the phonons' Boltzmann equation with three-phonon, four-phonon and isotope scattering but none by spins, and wave-like tunnelling between branches, on forces from r²SCAN+U", "program": "The DFT code, phono3py 4.13 and FourPhonon 1.3, with our own scripts for the force constants", "known_error": "In our tests near 300 K, some in PBEsol, crystals that were too anharmonic for this method or had imaginary modes came out at 0.3 to 4 times the measured value."}, "notes": ["The crystal is taken as perfectly ordered, and any mixing of its elements on one kind of site, as in a solid solution, would usually lower the conductivity, and greatly if their masses differ widely.", "The forces are those of the antiferromagnetic state that was calculated, at 0 K. Heat that the spins carry is left out, and so is their scattering of phonons. That scattering would lower the lattice's part, above all where the spins are disordered. In our test at 300 K, MnF₂, MnO and MnTe, and NiO and Fe₂O₃ with a U, came out at 0.7 to 1.4 times their measured conductivities, but Cr₂O₃ at 3.4 times.", "An element's sites are numbered in the order in which the structure lists them.", "Wavevectors q are in the reciprocal axes of the conventional cell. After ≡ comes the shortest equivalent one.", "The remaining notes are on the crystal's structure and ground state.", "In our tests on oxides, the gap in r²SCAN with a U missed measured ones by 0.5 eV on average, and was about as often too wide as too narrow.", "r²SCAN+U can choose the wrong magnetic order, or give one to a crystal that really has none."], "caution": "Some of these results are doubtful; see the notes after them.", "structure": {"cell": {"a": 5.629, "b": 13.27, "c": 7.485, "beta": 95.21}, "sites": [["Cr", "4a", 0, 0.134, 0], ["H", "4a", 0.0501, 0.3348, 0.5351], ["H", "4a", 0.0862, 0.105, 0.3567], ["H", "4a", 0.1855, 0.3092, 0.7252], ["H", "4a", 0.2341, 0.1977, 0.2927], ["H", "4a", 0.3654, 0.0811, 0.7925], ["H", "4a", 0.3894, 0.0252, 0.9795], ["S", "4a", 0.2386, 0.3832, 0.0808], ["O", "4a", 0.021, 0.4406, 0.1118], ["O", "4a", 0.1684, 0.1321, 0.2563], ["O", "4a", 0.1829, 0.3006, 0.9518], ["O", "4a", 0.1996, 0.309, 0.5949], ["O", "4a", 0.3207, 0.0859, 0.9166], ["O", "4a", 0.3313, 0.3351, 0.2544], ["O", "4a", 0.4207, 0.4507, 0.0158]], "relaxed_in": "r²SCAN+U (U = 1 eV on Cr)", "starting_structure": "a calculated one from the Materials Project"}, "values": {"conductivity_W_per_m_K": null}, "ground_state": {"method": "r²SCAN+U", "program": "dft", "energy_above_hull_meV_per_atom": 62, "magnetic_order": "antiferromagnetic"}, "notes_on_the_results": {"notes": ["The conductivity isn't settled, since the calculation gives its phonons a mean width of 15.7% of their frequencies, counting none as over 100%, which is too wide for the method, whose limit is 8%. That width may be the method's error, since the crystal has stiff bonds, with phonons up to 3602 cm⁻¹, and where such bonds swing, as in a molecular ion, this method can overstate four-phonon scattering. Without four-phonon scattering, whose calculated rates are unsure once they are so high, the mean width would be 4.2%. The fitted force constants give no imaginary phonon.", "The solution itself came to 1.26 W/(m K), as a mean over directions. That and the figures below may be far off, and count as no values. In our tests, crystals that were too anharmonic mostly came out at 0.4 to 0.9 times their measured conductivities, but CuI at 4 times. The force constants were fitted to the forces in 70 randomly displaced supercells, with Born charges found by perturbation theory with PBEsol+U, on the crystal as relaxed in that, with a U of 2.8 eV on Cr.", "By direction, the solution came to 1.19 W/(m K) along a, 1.12 along b and 1.48 along c.", "The heat capacity is 2.31 MJ/(m³ K). In displacements as large as classical thermal motion's, the cubic forces are 17% of the harmonic ones. The strongest bonds set that figure, which says little of a loosely held atom. Over all the modes, most of which carry little heat, the phonons' widths are on average 15.7% of their frequencies, and would be 4.2% without four-phonon scattering. Four-phonon collisions make 38% of the scattering of those that carry the heat.", "Half of the heat is carried by phonons below 45 cm⁻¹, and nine tenths below 179, in a spectrum that reaches 3602 and whose widest gap runs from 1670 to 3145. Half is carried by free paths of over 5.5 nm, in modes that hold 0.67% of the heat capacity. Half is carried by phonons that are faster than 2.3 km/s, and half by those that live longer than 2.1 ps. These medians follow whichever modes still carry the heat, so more scattering can raise them.", "By frequency, in steps of 50 cm⁻¹ from zero, the shares of the heat are 55, 27, 6, 3, 3 and 2%, with 3% above 300. By branch, counted from the lowest at each wavevector, the first 6 carry 27, 31, 14, 6, 1 and 1%, and the other 84 together 19%.", "These are the 8 modes with the largest shares of the heat on this mesh of 210 wavevectors, each with its number of equivalent wavevectors, its frequency, speed and lifetime, and their joint share: branch 2 at q = (0, 1/3, 0), ×2, 22 cm⁻¹, 2.6 km/s, 12 ps, 4.7%; branch 3 at q = (1/7, 0, 0), ×2, 39 cm⁻¹, 4.4 km/s, 3.6 ps, 4.0%; branch 2 at q = (0, 0, 1/5), ×2, 25 cm⁻¹, 2.8 km/s, 6.0 ps, 3.0%; branch 3 at q = (0, 1/3, 0), ×2, 40 cm⁻¹, 4.5 km/s, 2.5 ps, 2.9%; branch 2 at q = (1/7, 1/3, 0), ×4, 31 cm⁻¹, 2.8 km/s, 3.7 ps, 2.9%; branch 1 at q = (0, 0, 1/5), ×2, 17 cm⁻¹, 2.1 km/s, 10 ps, 2.9%; branch 1 at q = (1/7, 0, 0), ×2, 24 cm⁻¹, 2.7 km/s, 6.7 ps, 2.8%; branch 3 at q = (0, 1/3, 1/5), ×4, 62 cm⁻¹, 3.8 km/s, 2.0 ps, 2.8%. The modes nearest Γ also stand for the longer waves that the mesh misses, so their shares, and those of the lowest frequencies, depend on the mesh. The four-phonon rates are sampled at random, so the lifetime and share of a mode that is scattered mostly that way can be far off.", "It would be 34% higher without four-phonon scattering, the same with one isotope of each element, and the same by relaxation times, which treat every collision as resisting the flow. Tunnelling between modes gives 65% of it, or 0.81 W/(m K), which is left out of the shares of the heat above. Our own correction for the longest sound waves, which phono3py's mesh samples poorly, gives 7% of the conductivity. In grains of 100 nm, whose walls scatter every phonon, it is 1.22 W/(m K), or 97% as much. That includes 0.81 W/(m K) of tunnelling, which was calculated again with the walls' scattering added to the modes' widths. Of the heat in those grains, tunnelling aside, half is carried below 49 cm⁻¹ and nine tenths below 195, and the lowest three branches carry 71%. With tunnelling, the conductivity within such a grain is 1.15 W/(m K) along a, 1.07 along b and 1.45 along c. Tunnelling isn't calculated again for the mean values without four-phonon scattering and with one isotope of each element, but is held at 0.81 W/(m K).", "By the fitted force constants, the lowest optical mode at Γ is 66 cm⁻¹, with 79% of its kinetic energy on O (39% on O1 and 22% on O3) and 11% on S; and the lowest mode of the waves that double the cell, at the zone-boundary point q = (1, 0, 0) ≡ (0, 1, 0), is 44 cm⁻¹, moving the atoms mostly along c, with 59% of its kinetic energy on O (12% on O1 and 10% on O5), 23% on Cr and 15% on S. A mode can be low because its atoms are heavy, so these shares needn't show which atom is held most loosely.", "At 300 K its phonons are strongly damped. Heat then also shifts their frequencies, which is left out, and can change the value by a third or more. The widths and the four-phonon share may be too high, and the conductivity too low, since the crystal has stiff bonds, with phonons up to 3602 cm⁻¹, and where such bonds swing, as in a molecular ion, this method can overstate four-phonon scattering. Hydrogen's zero-point motion is large, and its effect on the force constants is left out. In our test, r²SCAN gave LiH 1.5 times its measured conductivity, and NaH 3 times a pressed pellet's.", "A separate calculation of its harmonic spectrum, by frozen waves, found no imaginary mode at its own wavevectors."]}, "run_times": {"this_property": ["Drawing of randomly displaced supercells: 12 s on 4 vCPUs (AMD EPYC).", "r²SCAN+U single point, 74 runs (spin-polarised): from 19 s (180 atoms, 2 k-points) to 3.5 min (240 atoms, 4 k-points) on 16 vCPUs, summing to 73 min.", "PBEsol+U single point, 2 runs (60 atoms, 16 k-points, spin-polarised): 11 to 31 s each on 16 vCPUs.", "PBEsol+U search for the lowest filling of the orbitals (60 atoms, 6 k-points, spin-polarised, light settings): 37 s on 4 vCPUs (Intel Xeon).", "PBEsol+U relaxation, 3 runs (60 atoms, spin-polarised): from 31 s (80 k-points, 2 steps) to 2.2 min (16 k-points, 4 steps) on 16 vCPUs, summing to 3.3 min.", "PBEsol+U single point with band energies, 2 runs (60 atoms, 80 k-points, spin-polarised): 41 s (bands at 31 k-points) and 56 s (bands at 57 k-points) on 16 vCPUs (AMD EPYC).", "PBEsol+U DFPT permittivity and Born charges with their ground state (60 atoms, 24 k-points, further k-points of its own for the field's response, spin-polarised): 48 s on 16 vCPUs (AMD EPYC).", "phono3py and FourPhonon, phonon Boltzmann transport with three-phonon scattering and randomly sampled four-phonon processes, after a fit of force constants to given forces (30 atoms, 210 three-phonon q-points): 28 min on 32 vCPUs (Intel Xeon).", "Together these used 36 vCPU-hours."]}}